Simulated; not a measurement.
{"formula": "Pt3I8", "space_group": "P4_12_12", "property": "electric field gradients and quadrupole couplings", "method": {"name": "r²SCAN+rVV10", "program": "dft", "known_error": "In our tests on 74 crystals, 83 quadrupole couplings of various elements lay typically 10% from the measured ones, and within 25% four times in five, though small ones can be far off."}, "notes": ["The gradients are for atoms at rest. Vzz is the tensor's principal value of largest size. A coupling is the size of eQVzz/h, for the isotope's tabulated quadrupole moment Q (Stone, IAEA, INDC(NDS)-0833, 2021). A site's number counts its element's sites in the structure's order.", "Spin–orbit coupling is left out, which can move the gradients at and beside Pt and I. In our tests it moved some heavy elements' by next to nothing, and Bi's in Bi₂Se₃ by over half.", "The remaining notes are on the crystal's structure and ground state.", "With spin–orbit coupling a gap in r²SCAN+rVV10 is usually too narrow, so it needn't be nearer the real one than the gap without."], "caution": "Some of these results are doubtful; see the notes after them.", "values": {"sites": {"Pt1": {"Vzz_1e21_V_per_m2": null}, "Pt2": {"Vzz_1e21_V_per_m2": null}, "I1": {"Vzz_1e21_V_per_m2": -67.9, "asymmetry": 0.39, "Vzz_axis": "at right angles to c", "isotope": "127I", "quadrupole_coupling_size_MHz": 1130, "highest_NQR_line_MHz": 330}, "I2": {"Vzz_1e21_V_per_m2": 89.4, "asymmetry": 0.06, "Vzz_axis": "at right angles to c (towards a neighbouring Pt)", "isotope": "127I", "quadrupole_coupling_size_MHz": 1487, "highest_NQR_line_MHz": 446}, "I3": {"Vzz_1e21_V_per_m2": -74.5, "asymmetry": 0.25, "Vzz_axis": "at right angles to c", "isotope": "127I", "quadrupole_coupling_size_MHz": 1239, "highest_NQR_line_MHz": 367}, "I4": {"Vzz_1e21_V_per_m2": -75.8, "asymmetry": 0.21, "Vzz_axis": "at right angles to c", "isotope": "127I", "quadrupole_coupling_size_MHz": 1261, "highest_NQR_line_MHz": 375}}}, "structure": {"cell": {"a": 11.653, "c": 10.733}, "sites": [["Pt", "4a", 0.1237, 0.1237, 0], ["Pt", "8b", 0.1245, 0.3709, 0.7563], ["I", "8b", 0.0984, 0.3753, 0.5129], ["I", "8b", 0.1091, 0.8746, 0.5235], ["I", "8b", 0.1169, 0.1449, 0.7541], ["I", "8b", 0.1278, 0.3575, -0.0003]], "relaxed_in": "r²SCAN+rVV10", "starting_structure": "a calculated one from the Materials Project"}, "ground_state": {"method": "r²SCAN+rVV10", "program": "dft", "energy_above_hull_meV_per_atom": 0, "magnetic_order": "none"}, "notes_on_the_results": {"notes": ["In 10²¹ V/m², Vzz comes out as +4.8 (asymmetry 0.05) at Pt1 and −8.4 (asymmetry 0.23) at Pt2. That isn't given as a value, since it's what is left of large parts that cancel, on which our codes have disagreed.", "By Löwdin's projections, I2's p orbital along the axis of Vzz holds 1.41 electrons, and the two across it 1.95 each on average; I3's p orbital along the axis of Vzz holds 1.97 electrons, and the two across it 1.51 each on average; I4's p orbital along the axis of Vzz holds 1.97 electrons, and the two across it 1.52 each on average. These counts move charge from anions to cations, so they compare only between sites with like neighbours, and to about 0.03 electron. In our tests such counts followed large changes of a gradient, but not always those of about 10%.", "The remaining notes are on the crystal's structure and ground state.", "The ground state's band edges weren't searched for again with spin–orbit coupling, so its gap with that may be too wide.", "In our tests on compounds of Rh, Ir, Pd, Pt or Au with oxygen or a halogen, so narrow a gap in r²SCAN+rVV10 was typically 45 to 65% narrower than HSE06's, which may itself be too wide."]}, "run_times": {"this_property": ["r²SCAN+rVV10 single point with electric field gradients (44 atoms, 36 k-points): 45 s on 16 vCPUs (AMD EPYC).", "r²SCAN+rVV10 single point (44 atoms, 36 k-points): 76 s on 16 vCPUs (AMD EPYC).", "Together these used 32 vCPU-minutes."]}}